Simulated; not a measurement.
{"formula": "Na2Se", "space_group": "Fm-3m", "property": "relaxed structure and ground state", "method": {"name": "r²SCAN0", "program": "dft", "in_general": "The crystal is relaxed with density functional theory in a plane-wave PAW code, using r²SCAN0, a hybrid of r²SCAN with a quarter of exact exchange, with spin. DFT starts from a learned potential's guess (PET-MAD or PET-OMat) where that lies near the starting structure, and from the starting structure too where the guess goes far. A few collinear magnetic orders are tried wherever a moment survives, and the relaxation keeps the starting symmetry unless such an order lowers it. All this is at 0 K, for perfectly ordered crystals, without zero-point energy, spin–orbit coupling, a Hubbard U or long-range dispersion forces. Here r²SCAN relaxes each crystal first and searches its magnetic orders. r²SCAN0 then relaxes it again on a coarser k-mesh, and its energy is corrected to the usual mesh by the change that r²SCAN shows between the two. In HSE06, where we tested it, that leaves an error of about 2 meV per atom in an insulator, and up to 20 in a metal. Where both functionals give a crystal no moments and a gap of over 0.15 eV, and r²SCAN shows that the coarser mesh displaces its structure, that is corrected in the same way."}, "values": {"volume_Å3_per_atom": 25.85, "density_g_per_cm3": 2.68, "formation_energy_eV_per_atom": -1.319, "band_gap_eV": 3.99, "least_direct_gap_eV": 3.99, "magnetic_order": "none"}, "structure": {"cell": {"a": 6.77}, "sites": [["Na", "8c", 0.25, 0.25, 0.25], ["Se", "4a", 0, 0, 0]], "relaxed_in": "r²SCAN0", "starting_structure": "a measured one from the Crystallography Open Database", "before_relaxation": {"space_group": "Fm-3m", "cell": {"a": 6.809}, "sites": [["Na", "8c", 0.25, 0.25, 0.25], ["Se", "4a", 0, 0, 0]]}}, "measured": ["Measured at an unlisted temperature: a = 6.809 Å (Zintl et al., Zeitschrift für Elektrochemie und angewandte physikalische Chemie 40, 588, 1934; COD 1011378). Cells that old were often given in kX units, and so may be 0.2% too short. The relaxed volume is 1.7% smaller."], "notes_on_the_results": {"notes": ["Relaxed Na₂Se: space group Fm-3m, 3 atoms in the primitive cell, 25.85 Å³ per atom, 2.68 g/cm³", "Neighbours: Na has 4 Se at 2.93 Å [NaSe₄ tetrahedron]. Se has 8 Na at 2.93 Å [SeNa₈ cube]. The shortest Na–Na distance is 3.38 Å.", "Formation energy: −1.319 eV per atom, from bcc Na (space group Im-3m) and trigonal Se (space group P3_121).", "Magnetism: no moments.", "r²SCAN had relaxed the crystal to 25.98 Å³ per atom.", "Band gap (r²SCAN0): 3.99 eV, direct, at Γ. On this structure r²SCAN's gap is 2.68 eV, and direct."]}, "run_times": {"this_calculation": ["r²SCAN single point, 4 runs (3 atoms): from 2 s (8×8×8 k-mesh) to 4 s (5×5×5 k-mesh, spin-polarised) on 4 vCPUs (Intel Xeon), summing to 10 s.", "r²SCAN relaxation (3 atoms, 5×5×5 k-mesh, 3 steps): 4 s on 4 vCPUs (Intel Xeon).", "r²SCAN0 relaxation (3 atoms, 4×4×4 k-mesh, 3 steps): 11 s on 16 vCPUs (AMD EPYC).", "r²SCAN single point with band energies, 2 runs (3 atoms, 5×5×5 k-mesh): 2 s (bands at 9 k-points) and 3 s (bands at 47 k-points) on 4 vCPUs (Intel Xeon).", "r²SCAN0 single point with band energies (3 atoms, 5×5×5 k-mesh, bands at 1 k-point): 10 s on 16 vCPUs (AMD EPYC).", "Together these used 6.9 vCPU-minutes."]}}